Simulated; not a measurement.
{"material": "I4/mmm Pt₂Si(101) on Fm-3m Au(100)", "family": "joints between two conductors", "design": {"substrate": "Au", "film": "Pt2Si", "fit": 1}, "method": "One abrupt interface between two stoichiometric slabs in vacuum, at 0 K, with the film strained to the substrate. Indices are on the axes of each space group's standard setting. Each crystal was relaxed beforehand in r²SCAN+rVV10 in VASP. The learned potential PET-MAD ranked its faces and endings, and with D3 chose the arrangement, and but for magnetic metals and some other magnets set the film's thinning and inner displacements and each slab's far face, which DFT holds as they are. r²SCAN+rVV10 in our DFT code (PAW, 480 eV, dipole correction) relaxed up to 6 Å on each side of the interface, and the same atoms of each slab alone, for up to three pairs of endings. The values are those of the pair with the highest work of separation less the cost of its two cuts, which is the potential's less what the bare slabs gain in DFT.", "check_against_measurements": {"summary": "The works were compared with published values for 30 pairs. The 6 pairs of solid elements, whose values rest on estimated surface energies, were 0.27 J/m² off (root mean square), but the 24 of a metal on a carbide, nitride or boride, mostly measured as liquid drops and then raised by 28% (the median by which the solid metals' calculated surface energies exceed their liquids' measured surface tensions), were 1.3 J/m² too high on average, and their differences hardly beat predicting none (1.15 against 1.26 J/m²). The work functions of 41 faces, nearly all of elements, were 0.31 eV off, and 0.11 eV too low on average. Works between other compounds, and the distance, are unchecked. About a fifth of the library was added after this comparison: most of its magnets, ordered alloys and semimetals, every crystal of over 24 atoms, and those with Pr, Nd or a noble gas.", "properties": {"work of separation": {"bar": "missed, with an error in a change of 1.18 J/m², against a bar of 0.45 and 1.44 for predicting no change", "least_change_taken_as_resolved": "1.45 J/m²"}, "contact potential": {"bar": "missed, with an error in a change of 0.41 eV, against a bar of 0.30 and 0.82 for predicting no change", "least_change_taken_as_resolved": "0.45 eV"}}}, "warnings": ["Nothing tests how far the two crystals would react in time, or whether this interface could be grown. Other faces, endings or oxygen contents can give very different values."], "substrate": {"formula": "Au", "space_group": "Fm-3m", "lattice_lengths_A": [4.112, 4.112, 4.112], "face": "(100)", "cells_in_the_ending": 1, "outer_planes_before_relaxing": "Au, Au at 2.1 Å", "bare_work_function_eV": 5.14}, "film": {"formula": "Pt2Si", "space_group": "I4/mmm", "lattice_lengths_A": [3.938, 3.938, 5.954], "face": "(101)", "cells_in_the_ending": 1, "outer_planes_before_relaxing": "Pt, Si at 0.8 Å, Pt at 1.6 Å", "on_the_relaxed_bare_face": "each element's outermost atom lies at a depth of 0.0 Å for Pt and 0.5 Å for Si", "note": "The lattice lengths are the unstrained crystal's, and the bare levels the strained film's.", "bare_work_function_eV": 5.03}, "fit": "3 cells of Pt₂Si(101) on 5 of Au(100), with [1-1-1] along [001], in 42.3 Å² and 66 atoms; the film is strained by +2.3% and −2.0% in the plane and +0.0% along its normal", "values": {"work_of_separation_J_per_m2": 2.25, "shortest_distance_across_A": 2.57, "contact_potential_eV": -0.11}, "standard_errors": {}, "definitions": {"work_of_separation_J_per_m2": "The energy to part the interface into two relaxed slabs, with the film still strained.", "shortest_distance_across_A": "The shortest distance between an atom of the substrate and one of the film.", "contact_potential_eV": "The film's work function less the substrate's, on the bare faces that join."}, "search": ["the learned potential PET-MAD, with D3's dispersion, relaxed 32 placings, and has a work of separation of 2.48 J/m² for this one", "Pt₂Si ends, before relaxing and in one cell of its face, in Pt, Si at 0.8 Å, Pt at 1.6 Å"], "other_endings": [], "bonding": "shortest distance across 2.57 Å (Si–Au, the film's atom first); contacts within 1.17 times their covalent radii and 0.7 Å of both atoms' shortest: Si–Au 4.7 per nm² at 2.57–2.79 Å, Pt–Au 21.3 per nm² at 2.64–3.04 Å", "structure": {"cell_A": [[2.907, 2.907, 0.0], [-8.722, 5.815, 0.0], [0.0, 0.0, 38.4]], "symbols": "Au Au Au Au Au Au Au Au Au Au Au Au Au Au Au Au Au Au Au Au Au Au Au Au Au Au Au Au Au Au Pt Si Pt Pt Si Pt Pt Si Pt Pt Si Pt Pt Si Pt Pt Si Pt Pt Si Pt Pt Si Pt Pt Si Pt Pt Si Pt Pt Si Pt Pt Si Pt", "substrate_atoms": 30, "positions_from_the_learned_potential_A": [[-4.36, 7.26, 7.44], [-5.81, 5.81, 9.48], [-4.35, 7.27, 11.55], [-5.84, 5.86, 13.57], [-4.43, 7.36, 15.52], [-5.72, 5.73, 17.44], [-1.45, 4.35, 7.44], [-2.91, 2.9, 9.48], [-1.45, 4.36, 11.55], [-2.84, 2.86, 13.6], [-1.38, 4.31, 15.72], [-2.98, 3.04, 17.99], [-4.36, 4.35, 7.44], [-2.91, 5.81, 9.48], [-4.35, 4.36, 11.55], [-2.88, 5.8, 13.56], [-4.28, 4.3, 15.5], [-2.95, 5.87, 17.44], [-7.27, 7.26, 7.44], [-5.81, 8.71, 9.48], [-7.26, 7.27, 11.55], [-0.05, 0.06, 13.62], [1.4, 1.54, 15.78], [-5.69, 8.62, 18.0], [-1.45, 1.45, 7.44], [0.0, 2.9, 9.48], [-1.45, 1.46, 11.55], [0.01, 2.91, 13.68], [-1.43, 1.48, 15.9], [-0.0, 3.0, 17.91], [1.07, 2.25, 30.96], [-0.55, 3.87, 30.49], [-1.18, 1.59, 29.52], [-0.53, 3.82, 27.95], [-1.19, 1.56, 27.12], [1.06, 2.21, 26.32], [-1.31, 1.52, 24.68], [0.93, 2.17, 23.88], [-0.7, 3.78, 23.06], [0.9, 2.15, 21.47], [-8.46, 5.69, 20.57], [-1.36, 1.48, 19.83], [-2.8, 3.22, 30.96], [-4.43, 4.84, 30.49], [-2.15, 5.47, 29.52], [-4.4, 4.79, 27.95], [-2.16, 5.43, 27.12], [-2.82, 3.18, 26.32], [-2.28, 5.39, 24.68], [-2.94, 3.13, 23.87], [-4.57, 4.74, 23.04], [-2.94, 3.09, 21.47], [-0.68, 3.72, 20.54], [-2.27, 5.35, 19.93], [-3.77, 7.09, 30.96], [-8.31, 5.81, 30.49], [-6.03, 6.44, 29.52], [-8.28, 5.76, 27.95], [-6.04, 6.4, 27.12], [-3.79, 7.05, 26.32], [-6.16, 6.36, 24.68], [-3.9, 7.01, 23.86], [-8.45, 5.72, 23.06], [-3.92, 6.98, 21.45], [-4.55, 4.72, 20.52], [-6.21, 6.35, 19.94]], "relaxed_positions_A": [[-4.36, 7.26, 7.44], [-5.81, 5.81, 9.48], [-4.35, 7.27, 11.55], [-5.85, 5.85, 13.56], [-4.45, 7.36, 15.47], [-5.74, 5.73, 17.39], [-1.45, 4.35, 7.44], [-2.91, 2.9, 9.48], [-1.45, 4.36, 11.55], [-2.83, 2.84, 13.6], [-1.39, 4.32, 15.69], [-2.99, 3.06, 17.97], [-4.36, 4.35, 7.44], [-2.91, 5.81, 9.48], [-4.35, 4.36, 11.55], [-2.88, 5.8, 13.55], [-4.29, 4.3, 15.45], [-2.97, 5.88, 17.37], [-7.27, 7.26, 7.44], [-5.81, 8.71, 9.48], [-7.26, 7.27, 11.55], [-0.07, 0.09, 13.61], [1.39, 1.54, 15.75], [-5.71, 8.6, 17.96], [-1.45, 1.45, 7.44], [0.0, 2.9, 9.48], [-1.45, 1.46, 11.55], [0.01, 2.91, 13.67], [-1.44, 1.47, 15.91], [-0.04, 3.01, 17.89], [1.11, 2.26, 30.93], [-0.52, 3.88, 30.47], [-1.14, 1.6, 29.5], [-0.49, 3.84, 27.93], [-1.16, 1.57, 27.1], [1.09, 2.22, 26.29], [-1.28, 1.53, 24.65], [0.96, 2.17, 23.85], [-0.68, 3.78, 23.04], [0.91, 2.14, 21.43], [-8.44, 5.68, 20.52], [-1.36, 1.46, 19.78], [-2.77, 3.23, 30.93], [-4.39, 4.85, 30.47], [-2.11, 5.48, 29.5], [-4.37, 4.8, 27.93], [-2.13, 5.45, 27.1], [-2.78, 3.19, 26.29], [-2.25, 5.41, 24.65], [-2.92, 3.14, 23.84], [-4.54, 4.75, 23.01], [-2.93, 3.07, 21.43], [-0.68, 3.7, 20.52], [-2.26, 5.32, 19.86], [-3.74, 7.11, 30.93], [-8.27, 5.82, 30.47], [-5.99, 6.45, 29.5], [-8.24, 5.77, 27.93], [-6.0, 6.42, 27.1], [-3.75, 7.07, 26.29], [-6.12, 6.38, 24.65], [-3.88, 7.01, 23.83], [-8.43, 5.71, 23.02], [-3.9, 6.97, 21.41], [-4.54, 4.69, 20.49], [-6.19, 6.34, 19.92]], "largest_force_eV_per_A": 0.024}, "run_times": ["structure search with the learned potential PET-MAD and D3 (66 atoms): 89 s on 16 vCPUs (AMD EPYC).", "r²SCAN+rVV10 relaxation of a slab in our DFT code, 3 runs (30 to 66 atoms): 27 to 189 s each on 16 vCPUs (AMD EPYC, Intel Xeon).", "r²SCAN+rVV10 single point of a slab in our DFT code, 3 runs (30 to 66 atoms): 33 to 150 s each on 16 vCPUs (AMD EPYC, Intel Xeon)."]}